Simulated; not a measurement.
{"formula": "BaCrO3", "space_group": "P6_3/mmc", "property": "magnetic ground state among collinear orders", "method": {"name": "r²SCAN+U (U = 1 eV on Cr)", "program": "dft", "known_error": "On oxides and halides with a U in our tests, it told rightly whether a magnet has a net moment or is an antiferromagnet in 158 of 184, missed measured ordered moments by 0.3 μB on average, and gave an order to 10 of 11 that really have none. Its competing phases and elements may have used any of our builds. Put on one zero, their energies agreed within 0.13 meV per atom in nine of ten, but about one magnetic run in fifty ended in another state."}, "notes": ["The moments are spins alone, and a site's is that within a sphere whose radius is about 0.4 of its atom's shortest bond.", "A label such as O1 counts that element's sites, in the structure's order.", "The polarisation is averaged over about 0.1 eV."], "caution": "Some of these results are doubtful; see the notes after them.", "values": {"magnetic_order": "ferromagnetic", "kind_of_order_is_decided_in_this_method": true, "net_moment_μB_per_formula_unit": 2.0, "magnetisation_T": 0.36, "site_moments_μB": {"Cr": 1.85, "O1": -0.07, "O2": -0.08}, "spin_polarisation_at_fermi_level_percent": 100, "whole_band_gap_of_the_insulating_spin_eV": 2.66, "list_of_orders": [{"order": "parallel spins", "energy_meV_per_magnetic_atom": 0}, {"order": "spins opposed in none of the Cr–Cr pairs at 2.59 Å and 1/3 at 3.85 Å", "energy_meV_per_magnetic_atom": 18.0}, {"order": "spins opposed in none of the Cr–Cr pairs at 2.59 Å and 2/3 at 3.85 Å", "energy_meV_per_magnetic_atom": 44}, {"order": "spins opposed in all of the Cr–Cr pairs at 2.59 Å and none at 3.85 Å", "energy_meV_per_magnetic_atom": 52}, {"order": "spins opposed in all of the Cr–Cr pairs at 2.59 Å and all at 3.85 Å", "energy_meV_per_magnetic_atom": 72}]}, "structure": {"cell": {"a": 5.658, "c": 9.267}, "sites": [["Ba", "2a", 0, 0, 0], ["Ba", "2c", "1/3", "2/3", 0.25], ["Cr", "4f", "1/3", "2/3", 0.6104], ["O", "6g", 0.5, 0, 0], ["O", "6h", 0.8126, 0.6252, 0.25]], "relaxed_in": "r²SCAN+U (U = 1 eV on Cr)", "starting_structure": "a calculated one from the Materials Project"}, "ground_state": {"method": "r²SCAN+U", "program": "dft", "energy_above_hull_meV_per_atom": 64}, "notes_on_the_results": {"notes": ["By their coarse meshes of k-points, the list's energies can be several meV off.", "The pairs that O bridges at over 140° are Cr–O–Cr at 3.85 Å (180°).", "This is the lowest state found from 18 collinear starts. The list's distances and energies, per Cr, are from rougher runs with fewer k-points, on the structure relaxed from parallel spins. The list leaves out further states, from +75 up.", "The Cr ions lie on a symmetry axis and, by a rough count from the net moment, may have their d level partly filled. Uniform strains that split it led to no clearly lower state, but no run started from a Jahn–Teller distortion that alternates from ion to ion. So r²SCAN+U could have missed a gap that needs such a distortion, or an order of the orbitals or charges.", "The electrons with a U may settle in several states, and this is the lowest that a search found in this cell.", "It is a half-metal, with its gap in the minority spin.", "The crystal comes out as a metal with its U, which suits insulators: a U favours moments, and an order of charges or orbitals that would open a gap can be missed."]}}